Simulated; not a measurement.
{"material": "amorphous Hf₀.₉Si₀.₁O₂ on 4H-SiC", "family": "amorphous insulators on GaN and silicon carbide", "design": {"channel": "4H-SiC", "host": "Hf", "guest": "Si", "share": 0.1, "nitrogen": 0}, "what": "one cell of amorphous Hf₀.₉Si₀.₁O₂", "formula": "Hf30O66Si3", "method": "Quenched from the melt with the learned potential PET-MAD, which also gave the vibrations, and relaxed with its cell in r²SCAN (our DFT code). The gap with vibrations is from one snapshot, so its difference from the gap at rest is noisy. A gap is at Γ. It passes over one filled level for every 20 anions, and up to as many empty ones that are spread over fewer than ten atoms. The optical permittivity is from r²SCAN in VASP.", "check_against_measurements": {"summary": "Barriers for holes were compared with 18 photoemission values from three groups, mostly of simple oxides on GaN. A change of insulator within one group's values was 0.63 eV off, against 1.03 eV for predicting no change, but among the metal oxides alone it was hardly better than predicting no change. Barriers for electrons failed the same check (1.6 eV off, no better than no change), and oxynitrides, the interface's own dipole and the other properties are unchecked.", "properties": {"barrier for holes": {"bar": "missed, with an error in a change of 0.63 eV, where 0.5 was allowed and predicting no change gives 1.03", "least_change_taken_as_resolved": "0.65 eV"}}, "failed": {"barrier for electrons": "an error in a change of 1.63 eV, against a bar of 0.50 and 1.60 for predicting no change"}}, "known_limit": "Against 12 measured cases on GaN and SiC, ten of this method's conduction edges were within about 0.8 eV, as often high as low. MgO's was about 3 eV too low, and that of an oxide of Al and Ti 1.5 eV too high. So a change in the barrier for electrons between insulators was no better than predicting none.", "caveats": ["By our own rule, a cell is partly crystallised if its cations' strongest Bragg peak is over half a perfect crystal's. Glassy ones have 0.15 to 0.4 of it, and some lie between.", "The hybrid's gaps of these glasses can miss those of real films by about 2 eV either way. Silica's is 9.9 eV against a measured 8.9 (Afanas'ev and Stesmans, 2000), and MgO's barriers on GaN are 2.3 eV for holes and 0.1 for electrons, against a measured 1.2 and 2.8 (Supardan and colleagues, 2019)."], "quench_ps": 14.4, "partly_crystallised": false, "density_g_cm3": 8.299, "optical_permittivity_zz": 3.872, "gap_ev": {"r2scan": 4.835, "hse06": 5.927, "dielectric_dependent_pbe0": 6.763, "dielectric_dependent_pbe0_with_vibrations": 6.502}, "cations": {"Hf": {"anions_around": 6.333, "median_bond_angstrom": 2.093}, "Si": {"anions_around": 4.0, "median_bond_angstrom": 1.634}}, "largest_force_left_ev_angstrom": 0.038, "structure_from_learned_potential": {"lattice_angstrom": [[10.915, 0.0, 0.0], [0.0, 10.915, 0.0], [0.0, 0.0, 10.915]], "sites_fractional": [["O", 0.4997, 0.9457, 0.5412], ["Hf", 0.0821, 0.3927, 0.5691], ["Hf", 0.0331, 0.0891, 0.3128], ["Hf", 0.8272, 0.2464, 0.6184], ["O", 0.5902, 0.0778, 0.3063], ["O", 0.9793, 0.5313, 0.3031], ["O", 0.3958, 0.8636, 0.3121], ["Hf", 0.8648, 0.8499, 0.1755], ["Hf", 0.1646, 0.3381, 0.0149], ["Si", 0.6403, 0.4106, 0.7963], ["O", 0.6606, 0.1862, 0.0397], ["O", 0.9119, 0.2169, 0.2426], ["Hf", 0.4085, 0.0414, 0.2605], ["Hf", 0.7405, 0.1268, 0.2068], ["O", 0.1479, 0.0551, 0.7047], ["O", 0.83, 0.8841, 0.873], ["O", 0.9757, 0.7331, 0.1026], ["O", 0.9079, 0.3642, 0.4833], ["Hf", 0.6466, 0.6775, 0.6464], ["O", 0.0779, 0.8307, 0.6951], ["Hf", 0.9925, 0.6478, 0.6977], ["Hf", 0.3493, 0.3225, 0.7723], ["O", 0.0876, 0.9678, 0.9014], ["O", 0.3003, 0.8864, 0.7941], ["O", 0.8405, 0.0008, 0.3066], ["O", 0.9448, 0.7752, 0.533], ["O", 0.3855, 0.1607, 0.4239], ["O", 0.9004, 0.6455, 0.873], ["O", 0.1428, 0.7475, 0.3395], ["Hf", 0.85, 0.3951, 0.2761], ["O", 0.0281, 0.9759, 0.4537], ["O", 0.0108, 0.2417, 0.6611], ["Hf", 0.1838, 0.9904, 0.0754], ["O", 0.7183, 0.835, 0.5903], ["O", 0.5361, 0.3105, 0.8389], ["O", 0.1482, 0.1566, 0.0138], ["O", 0.5894, 0.0032, 0.8291], ["Hf", 0.1061, 0.6672, 0.0055], ["O", 0.0583, 0.4893, 0.9925], ["O", 0.8193, 0.6027, 0.6176], ["O", 0.647, 0.2741, 0.5648], ["O", 0.5406, 0.4736, 0.1323], ["Hf", 0.8781, 0.6224, 0.4373], ["O", 0.2652, 0.944, 0.514], ["O", 0.1549, 0.6683, 0.827], ["O", 0.23, 0.6048, 0.1318], ["Hf", 0.0396, 0.1601, 0.8312], ["O", 0.745, 0.7336, 0.0492], ["O", 0.461, 0.3939, 0.3752], ["Hf", 0.8343, 0.9194, 0.4819], ["O", 0.1853, 0.3684, 0.1968], ["O", 0.3627, 0.6303, 0.3186], ["Hf", 0.5155, 0.312, 0.0501], ["O", 0.7798, 0.3592, 0.7746], ["O", 0.4238, 0.6825, 0.96], ["O", 0.1386, 0.2115, 0.4251], ["O", 0.2121, 0.4429, 0.4236], ["O", 0.5413, 0.6986, 0.1799], ["O", 0.5536, 0.6642, 0.4743], ["Hf", 0.7401, 0.0447, 0.9087], ["O", 0.8551, 0.1263, 0.7966], ["O", 0.375, 0.9627, 0.1007], ["O", 0.6677, 0.7019, 0.8395], ["O", 0.8223, 0.7709, 0.3361], ["O", 0.4798, 0.7652, 0.6912], ["Hf", 0.3602, 0.7498, 0.1576], ["Hf", 0.2852, 0.302, 0.3306], ["Hf", 0.333, 0.6762, 0.7734], ["Si", 0.1565, 0.9238, 0.7773], ["O", 0.2759, 0.715, 0.5834], ["Hf", 0.884, 0.4407, 0.9313], ["O", 0.814, 0.0882, 0.5399], ["O", 0.2166, 0.8113, 0.0466], ["Hf", 0.539, 0.557, 0.3164], ["O", 0.0262, 0.9641, 0.1712], ["Hf", 0.2474, 0.1247, 0.5615], ["O", 0.7699, 0.9854, 0.0847], ["Hf", 0.5877, 0.6255, 0.0149], ["O", 0.2544, 0.309, 0.6087], ["O", 0.3466, 0.5014, 0.7553], ["Hf", 0.563, 0.2431, 0.4155], ["O", 0.6716, 0.4751, 0.9312], ["O", 0.4245, 0.2286, 0.189], ["O", 0.0206, 0.4731, 0.7278], ["O", 0.688, 0.2921, 0.2878], ["O", 0.7312, 0.5279, 0.3523], ["O", 0.0537, 0.5845, 0.5268], ["Hf", 0.4161, 0.793, 0.4861], ["O", 0.2183, 0.0815, 0.2476], ["O", 0.8338, 0.4358, 0.1036], ["O", 0.3498, 0.3445, 0.974], ["Hf", 0.4606, 0.9645, 0.7145], ["Hf", 0.1282, 0.8192, 0.5037], ["Hf", 0.1656, 0.572, 0.3038], ["O", 0.1799, 0.2896, 0.8301], ["O", 0.5929, 0.5043, 0.6964], ["O", 0.3836, 0.1329, 0.6968], ["O", 0.9684, 0.2837, 0.9495], ["Si", 0.7929, 0.748, 0.9065]]}, "structure_after_r2scan": {"lattice_angstrom": [[10.849, -0.113, -0.052], [-0.113, 11.191, -0.019], [-0.052, -0.019, 10.705]], "sites_fractional": [["O", 0.5061, 0.9334, 0.5201], ["Hf", 0.077, 0.3919, 0.5752], ["Hf", 0.0273, 0.0885, 0.3116], ["Hf", 0.8271, 0.2374, 0.62], ["O", 0.5865, 0.0828, 0.3089], ["O", 0.9779, 0.5297, 0.3003], ["O", 0.3923, 0.8602, 0.2972], ["Hf", 0.8625, 0.8533, 0.1723], ["Hf", 0.161, 0.3392, 0.0168], ["Si", 0.6442, 0.4143, 0.7935], ["O", 0.6539, 0.1791, 0.0366], ["O", 0.9071, 0.2145, 0.2405], ["Hf", 0.4018, 0.0403, 0.2688], ["Hf", 0.7362, 0.1236, 0.2061], ["O", 0.1425, 0.0543, 0.7078], ["O", 0.8283, 0.887, 0.8776], ["O", 0.9771, 0.7387, 0.1042], ["O", 0.9094, 0.3537, 0.4836], ["Hf", 0.6474, 0.6779, 0.6454], ["O", 0.0785, 0.8319, 0.6969], ["Hf", 0.9945, 0.6499, 0.6943], ["Hf", 0.3514, 0.3243, 0.7732], ["O", 0.0918, 0.9671, 0.9061], ["O", 0.3023, 0.8878, 0.7914], ["O", 0.8366, 0.0005, 0.3094], ["O", 0.9522, 0.7724, 0.5284], ["O", 0.3815, 0.1655, 0.4285], ["O", 0.9033, 0.6554, 0.8711], ["O", 0.1456, 0.745, 0.3449], ["Hf", 0.8506, 0.3896, 0.2725], ["O", 0.0327, 0.9792, 0.4573], ["O", 0.0123, 0.2413, 0.6673], ["Hf", 0.187, 0.9942, 0.0779], ["O", 0.7268, 0.8316, 0.5973], ["O", 0.5381, 0.3191, 0.8416], ["O", 0.1336, 0.1593, 0.0281], ["O", 0.5848, 0.9984, 0.8118], ["Hf", 0.1061, 0.6717, 0.0086], ["O", 0.0653, 0.4948, 0.9912], ["O", 0.8188, 0.6056, 0.6126], ["O", 0.6501, 0.2644, 0.5586], ["O", 0.5449, 0.4699, 0.1276], ["Hf", 0.8777, 0.6246, 0.4301], ["O", 0.2749, 0.9502, 0.5276], ["O", 0.1573, 0.6712, 0.8267], ["O", 0.2253, 0.6049, 0.1379], ["Hf", 0.0383, 0.1562, 0.839], ["O", 0.7459, 0.7336, 0.0507], ["O", 0.4617, 0.3991, 0.3826], ["Hf", 0.8387, 0.9156, 0.4853], ["O", 0.1887, 0.3734, 0.2015], ["O", 0.3663, 0.63, 0.3257], ["Hf", 0.5134, 0.3056, 0.059], ["O", 0.7796, 0.3572, 0.7691], ["O", 0.4241, 0.677, 0.9591], ["O", 0.1339, 0.2141, 0.4218], ["O", 0.2108, 0.4461, 0.434], ["O", 0.5453, 0.6888, 0.1815], ["O", 0.5621, 0.6649, 0.4683], ["Hf", 0.7292, 0.0405, 0.9066], ["O", 0.8513, 0.1267, 0.8047], ["O", 0.3743, 0.0089, 0.0924], ["O", 0.6666, 0.7048, 0.8385], ["O", 0.8217, 0.772, 0.3339], ["O", 0.4781, 0.7635, 0.6813], ["Hf", 0.3616, 0.7339, 0.1583], ["Hf", 0.2847, 0.3092, 0.3409], ["Hf", 0.3337, 0.6737, 0.7695], ["Si", 0.1591, 0.9258, 0.7791], ["O", 0.2725, 0.7153, 0.5784], ["Hf", 0.8917, 0.4446, 0.92], ["O", 0.8207, 0.0795, 0.5471], ["O", 0.2251, 0.8149, 0.0571], ["Hf", 0.545, 0.5512, 0.3157], ["O", 0.0199, 0.9656, 0.1692], ["Hf", 0.2381, 0.1284, 0.5636], ["O", 0.757, 0.9823, 0.0862], ["Hf", 0.591, 0.6218, 0.0121], ["O", 0.2536, 0.3078, 0.6083], ["O", 0.3417, 0.5012, 0.7573], ["Hf", 0.5589, 0.2458, 0.4077], ["O", 0.6867, 0.4861, 0.9233], ["O", 0.4233, 0.2362, 0.2051], ["O", 0.0126, 0.4762, 0.735], ["O", 0.6834, 0.2929, 0.275], ["O", 0.7324, 0.5228, 0.3503], ["O", 0.0483, 0.5769, 0.5258], ["Hf", 0.4191, 0.7801, 0.4742], ["O", 0.2125, 0.0658, 0.2601], ["O", 0.8425, 0.4312, 0.099], ["O", 0.3502, 0.3405, 0.9791], ["Hf", 0.453, 0.9654, 0.6924], ["Hf", 0.1334, 0.8296, 0.5046], ["Hf", 0.1625, 0.5715, 0.315], ["O", 0.1848, 0.2795, 0.8337], ["O", 0.5938, 0.5046, 0.6915], ["O", 0.3835, 0.1339, 0.6925], ["O", 0.9735, 0.2923, 0.9431], ["Si", 0.7941, 0.7517, 0.9061]]}, "run_times": ["r²SCAN and HSE06 on the channel's crystal in our DFT code (8 atoms): 8 s on 16 vCPUs (Intel Xeon).", "melt, quench and vibrations of the glass with PET-MAD, 6 runs (99 atoms): 1,576 to 2,757 s each on 4 vCPUs (AMD EPYC).", "r²SCAN relaxation of the glass in our DFT code, 6 runs (99 atoms): 158 to 299 s each on 16 vCPUs (AMD EPYC, Intel Xeon).", "levels of the glass in our DFT code, once with HSE06 and twice with dielectric-dependent PBE0, 6 runs (99 atoms): 419 to 753 s each on 16 vCPUs (AMD EPYC, Intel Xeon).", "melt and quench of the insulator on the channel with PET-MAD, 10 runs (273 atoms): 605 to 1,688 s each on 16 vCPUs (AMD EPYC, Intel Xeon).", "r²SCAN relaxation of the stack in our DFT code, 10 runs (369 atoms): 255 to 599 s each on 16 vCPUs (Intel Xeon)."]}